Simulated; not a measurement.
{"formula": "K3Sc(PO4)2", "space_group": "P-3", "property": "Bader charges", "method": {"name": "r²SCAN, with Bader's analysis of the density", "program": "our DFT code", "known_error": "In our tests on over 100 crystals, our DFT code's and VASP's mean charges of an element differed by 0.01 e in the median, and by about 0.3 e at most, in perchlorates, where our DFT code's match a calculation with all the electrons."}, "notes": ["A Bader charge is not an oxidation state: in a salt it's usually smaller, and in an alloy it also counts how the atoms share the space.", "Our own script averages the atoms' charges, and gives any maximum of the density on a bond between two like atoms of a non-metal or metalloid to those atoms.", "The remaining notes are on the crystal's structure and ground state.", "The gap in r²SCAN is typically 20 to 30% too narrow, by our tests."], "structure": {"cell": {"a": 9.456, "c": 7.57}, "sites": [["K", "1a", 0, 0, 0], ["K", "2d", "1/3", "2/3", 0.0074], ["K", "6g", 0.0018, 0.3345, 0.2561], ["Sc", "1b", 0, 0, 0.5], ["Sc", "2d", "1/3", "2/3", 0.5321], ["P", "6g", 0.0119, 0.672, 0.273], ["O", "6g", 0.0069, 0.1832, 0.6603], ["O", "6g", 0.0657, 0.6996, 0.082], ["O", "6g", 0.1444, 0.6624, 0.3861], ["O", "6g", 0.1535, 0.4878, 0.7017]], "relaxed_in": "r²SCAN", "starting_structure": "a measured one from the Crystallography Open Database"}, "values": {"mean_charges_e": {"K": 0.87, "Sc": 2.21, "P": 3.86, "O": -1.57}, "mean_basin_volumes_Å3": {"K": 18.4, "Sc": 8.4, "P": 2.8, "O": 15.8}}, "ground_state": {"method": "r²SCAN", "program": "our DFT code", "energy_above_hull_meV_per_atom": 0, "magnetic_order": "none"}, "run_times": {"this_property": ["Our DFT code, r²SCAN single point with Bader charges (42 atoms, 80 k-points): 27 s on 16 vCPUs (AMD EPYC)."]}}